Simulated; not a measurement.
{"formula": "CsLuW2O8", "space_group": "P2/c", "property": "lattice thermal conductivity", "of": {"temperature_K": 300}, "method": {"name": "the phonons' Boltzmann equation with three-phonon, four-phonon and isotope scattering, and wave-like tunnelling between branches, on forces from r²SCAN", "program": "The DFT code, phono3py 4.13 and FourPhonon 1.3, with our own scripts for the force constants", "known_error": "In our test of r²SCAN near 300 K on 44 crystals that are bonded in three dimensions, it lay typically 13% above single crystals' measured values and 50% above polycrystals', and one in ten was off by a factor of 2."}, "notes": ["The conductivity is a mean over directions, for the perfect lattice as it is at 0 K, whether or not that survives to this temperature.", "The force constants were fitted to the forces in 70 randomly displaced supercells, with Born charges found by perturbation theory with r²SCAN.", "The strongest bonds set the cubic forces' share, which says little of a loosely held atom.", "The carriers' medians are weighted by the heat that each mode carries, and that of the free path needn't be the product of the other two. These medians follow whichever modes still carry the heat, so more scattering can raise them.", "The carriers' speed along a direction is only its part that way, and the figures that name no direction are of the mean.", "Branches are counted from the lowest at each wavevector.", "The phonons' mesh has 225 wavevectors, and a listed mode's share of the heat is that of all its equivalent wavevectors together. The modes nearest Γ also stand for the longer waves that the mesh misses, so their shares, and those of the lowest frequencies, depend on the mesh.", "Tunnelling between branches is in the conductivity, and is left out of the shares of the heat and of the medians.", "Wavevectors q are in the reciprocal axes of the conventional cell.", "The values leave out spin–orbit coupling.", "The remaining notes are on the crystal's structure and ground state.", "In a wide-gap oxide of Ti, V, Nb, Ta, Mo or W, the gap in r²SCAN is typically 0 to 15% below the measured edge of absorption, by our tests."], "structure": {"cell": {"a": 9.58, "b": 5.103, "c": 7.36, "beta": 95.17}, "sites": [["Cs", "2e", 0, 0.0868, 0.25], ["Lu", "2f", 0.5, 0.0211, 0.25], ["W", "4g", 0.3121, 0.482, 0.4987], ["O", "4g", 0.145, 0.3913, 0.9573], ["O", "4g", 0.2959, 0.183, 0.6224], ["O", "4g", 0.3346, 0.3442, 0.2662], ["O", "4g", 0.4496, 0.2535, 0.9754]], "relaxed_in": "r²SCAN", "starting_structure": "a measured one from the Crystallography Open Database"}, "values": {"conductivity_W_per_m_K": 1.9, "conductivity_by_axis_W_per_m_K": {"a": 0.66, "b": 2.0, "c": 3.1}, "principal_conductivities_W_per_m_K": [0.64, 2.0, 3.1], "isotopically_pure_conductivity_W_per_m_K": 1.9, "conductivity_in_100_nm_grains_W_per_m_K": 1.7, "conductivity_by_axis_within_one_100_nm_grain_W_per_m_K": {"a": 0.57, "b": 1.6, "c": 2.8}, "frequency_below_which_heat_is_carried_in_100_nm_grains_cm-1": {"50%": 62, "90%": 306}, "percent_of_heat_by_the_lowest_three_branches_in_100_nm_grains": 42, "lattice_thermal_diffusivity_mm2_per_s": 0.91, "isochoric_heat_capacity_MJ_per_m3_K": 2.11, "heat_carriers": {"median_free_path_nm": 8.0, "median_speed_km_per_s": 1.8, "median_lifetime_ps": 5.3, "percent_of_heat_capacity_that_carries_half_the_heat": 2.1}, "heat_carriers_along_the_best_direction": {"median_speed_km_per_s": 1.5, "median_lifetime_ps": 3.7, "percent_of_heat_capacity_that_carries_half_the_heat": 2.8}, "heat_carriers_along_the_worst_direction": {"median_speed_km_per_s": 0.84, "median_lifetime_ps": 10, "percent_of_heat_capacity_that_carries_half_the_heat": 0.44}, "frequency_below_which_heat_is_carried_cm-1": {"50%": 49, "90%": 283}, "percent_of_heat_by_frequency_cm-1": {"0 to 50": 50, "50 to 100": 22, "100 to 150": 8, "150 to 200": 5, "200 to 250": 3, "250 to 300": 3, "300 to 350": 1, "350 to 400": 1, "400 to 450": 1, "450 to 500": 1, "over 500": 5}, "percent_of_heat_by_branch": {"1": 17, "2": 19, "3": 14, "4": 1, "5": 3, "6": 3, "7 to 72": 43}, "modes_that_carry_the_most_heat": [{"branch": 3, "at": "q = (0, 1/9, 0)", "equivalent_wavevectors": 2, "frequency_cm-1": 33, "speed_km_per_s": 4.3, "lifetime_ps": 28, "percent_of_heat": 5.5}, {"branch": 2, "at": "q = (1/5, 1/9, 0)", "equivalent_wavevectors": 4, "frequency_cm-1": 20, "speed_km_per_s": 2.3, "lifetime_ps": 24, "percent_of_heat": 2.5}, {"branch": 2, "at": "q = (0, 0, 1/5)", "equivalent_wavevectors": 2, "frequency_cm-1": 24, "speed_km_per_s": 2.6, "lifetime_ps": 25, "percent_of_heat": 2.4}, {"branch": 2, "at": "q = (0, 1/9, 1/5)", "equivalent_wavevectors": 4, "frequency_cm-1": 31, "speed_km_per_s": 2.5, "lifetime_ps": 14, "percent_of_heat": 1.9}, {"branch": 2, "at": "q = (0, 1/9, 0)", "equivalent_wavevectors": 2, "frequency_cm-1": 18, "speed_km_per_s": 2.5, "lifetime_ps": 26, "percent_of_heat": 1.8}, {"branch": 3, "at": "q = (1/5, 1/9, 0)", "equivalent_wavevectors": 4, "frequency_cm-1": 36, "speed_km_per_s": 3.6, "lifetime_ps": 7.0, "percent_of_heat": 1.7}, {"branch": 2, "at": "q = (1/5, 1/9, −1/5)", "equivalent_wavevectors": 4, "frequency_cm-1": 32, "speed_km_per_s": 2.5, "lifetime_ps": 13, "percent_of_heat": 1.6}, {"branch": 1, "at": "q = (0, 0, 1/5)", "equivalent_wavevectors": 2, "frequency_cm-1": 16, "speed_km_per_s": 2.1, "lifetime_ps": 24, "percent_of_heat": 1.6}], "heat_capacity_weighted_anharmonic_linewidth_percent_of_frequency": 2.6, "cubic_forces_at_classical_thermal_displacements_percent_of_harmonic": 14, "four_phonon_percent_of_heat_carrying_phonons_scattering": 13, "tunnelling_percent_of_conductivity": 15}, "ground_state": {"method": "r²SCAN", "program": "dft", "energy_above_hull_meV_per_atom": 0, "magnetic_order": "none"}, "notes_on_the_results": {"notes": ["The direction of the lowest principal value lies 1° from the normal to b and c.", "The conductivity would be 15% higher without four-phonon scattering, and 2% lower in the relaxation-time approximation.", "Our own correction for the longest sound waves, which phono3py's mesh samples poorly, gives 11% of the conductivity.", "The grains' walls are taken to scatter every phonon. The conductivity in grains includes 0.29 W/(m K) of tunnelling, which was calculated again with the walls' scattering added to the modes' widths. The values by axis within one grain include tunnelling.", "Tunnelling isn't calculated again for the mean values without four-phonon scattering and with one isotope of each element, but is held at 0.29 W/(m K).", "By the fitted force constants, the lowest optical mode at Γ is 49 cm⁻¹, moving the atoms mostly along a, with 98% of its kinetic energy on Cs; and the lowest mode of the waves that double the cell, at q = (1/2, 0, 0), is 19 cm⁻¹, moving the atoms mostly along c, with 52% of its kinetic energy on W, 27% on Lu and 18% on O. Under 40 cm⁻¹ the fit can be off by tens of cm⁻¹, and can hide a weak instability. A mode can be low because its atoms are heavy, so these shares needn't show which atom is held most loosely.", "A separate calculation of its harmonic spectrum, by frozen waves, found no imaginary mode at its own wavevectors."]}, "run_times": {"this_property": ["Drawing of randomly displaced supercells: 2 s on 4 vCPUs (AMD EPYC).", "r²SCAN single point, 68 runs: from 10 s (96 atoms, 4 k-points) to 35 s (120 atoms, 6 k-points) on 16 vCPUs (AMD EPYC), summing to 20 min.", "r²SCAN single point, 6 runs: from 20 s (72 atoms, 3 k-points) to 37 s (120 atoms, 1 k-point) on 4 vCPUs (AMD EPYC), summing to 3.0 min.", "r²SCAN DFPT permittivity and Born charges with their ground state (24 atoms, 32 k-points, further k-points of its own for the field's response): 20 s on 16 vCPUs (AMD EPYC).", "phono3py and FourPhonon, phonon Boltzmann transport with three-phonon scattering and randomly sampled four-phonon processes, after a fit of force constants to given forces (24 atoms, 225 three-phonon q-points): 8.2 min on 16 vCPUs (AMD EPYC).", "Together these used 7.9 vCPU-hours."]}}